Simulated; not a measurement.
{"formula": "ScRhPtGa", "space_group": "I-4m2", "property": "orbital make-up of the electronic states", "method": {"name": "r²SCAN, with Löwdin's projections of the states", "program": "our DFT code", "known_error": "In our tests on 61 crystals, our DFT code and VASP agreed within 0.05 eV on a centre and 1 point on a share nine times in ten, but another choice of orbitals often changes a share by 10 to 60% of itself, and typically moves a centre by 0.1 eV, or by 0.3 for an early metal's d and 0.7 for a metal's p."}, "notes": ["Our DFT code projects the states on free atoms' orbitals, made orthogonal by Löwdin's method, and our own script averages over energy, so counts and shares are approximate.", "A shell's centre is the mean energy of the middle 80% of its filled states, over all its element's atoms, and its marks are the means around their 10% and 90% points. Its count includes its share of the bonds, so a formally empty shell has one too.", "Energies are from the Fermi level, and states are counted down to −12 eV, or −17 for Sc 3d, Ga 4s and Ga 4p. A shell may have gaps between its marks, so its centre is a mean and needn't be a level. Weight in a distant band can pull a mark far out, and the centre too.", "Densities of states are of both spins, and are converged to about 5%, except beside narrow peaks and in dips. Those at the Fermi level are averaged over about 0.1 eV, so beside a steep edge they take in its tail.", "The rest of the states lies in shells that aren't named, such as most elements' outer s, or in no orbital, as between the atoms. Most metals' empty p shells aren't projected on, so their neighbours' counts and shares take in part of that weight.", "The d shell of Sc is wide enough to take in part of the neighbours' states, so its weight in the filled states and at the Fermi level can be too high.", "These states are calculated without spin–orbit coupling, which would split Pt 5d."], "structure": {"cell": {"a": 4.168, "c": 7.072}, "sites": [["Sc", "2a", 0, 0, 0], ["Rh", "2c", 0, 0.5, 0.25], ["Pt", "2d", 0, 0.5, 0.75], ["Ga", "2b", 0, 0, 0.5]], "relaxed_in": "r²SCAN", "starting_structure": "a calculated one from the Alexandria database"}, "values": {"filled_shells": {"Sc 3d": {"electrons_per_atom": 1.8, "centre_eV": -3.06, "lower_mark_eV": -6.2, "upper_mark_eV": -0.6}, "Rh 4d": {"electrons_per_atom": 8.4, "centre_eV": -2.66, "lower_mark_eV": -4.8, "upper_mark_eV": -1.4}, "Pt 5d": {"electrons_per_atom": 8.9, "centre_eV": -4.03, "lower_mark_eV": -5.3, "upper_mark_eV": -2.1}, "Ga 4s": {"electrons_per_atom": 1.2, "centre_eV": -7.3, "lower_mark_eV": -9.0, "upper_mark_eV": -1.8}, "Ga 4p": {"electrons_per_atom": 2.3, "centre_eV": -3.82, "lower_mark_eV": -6.1, "upper_mark_eV": -0.8}}, "states_at_the_fermi_level_per_eV_per_atom": 0.24, "mean_states_per_eV_per_atom_in_ranges_from_the_fermi_level": {"−1.5 to 0 eV": 0.4, "−0.3 to 0 eV": 0.25, "0 to 0.3 eV": 0.25, "0 to 1.5 eV": 0.5}, "shares_at_the_fermi_level_percent": {"Sc 3d": 31, "Ga 4p": 25, "Rh 4d": 20, "Pt 5d": 10, "Ga 4s": 3, "the rest": 11}, "states_at_the_fermi_level_per_eV_per_atom_of_its_element": {"Sc 3d": 0.3, "Rh 4d": 0.19, "Pt 5d": 0.093, "Ga 4s": 0.024, "Ga 4p": 0.24}}, "ground_state": {"method": "r²SCAN", "program": "our DFT code", "energy_above_hull_meV_per_atom": 31, "magnetic_order": "none"}, "notes_on_the_results": {"notes": ["Within 1.5 eV of the Fermi level the density of states, per eV and atom and averaged over about 0.1 eV, is highest (0.84) at the lower end of that range. Within 1.5 eV of the Fermi level it is lowest (0.23) at −0.05 eV."]}, "run_times": {"this_property": ["Our DFT code, r²SCAN single point with density of states (4 atoms, 10×10×10 k-mesh, 19×19×19 k-mesh for the density of states): 45 s on 4 vCPUs (AMD EPYC)."]}}